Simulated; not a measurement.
{"kind": "the pinning of a ferroelectric domain wall by a point defect", "material": "AlN", "phase": "wurtzite (P6₃mc), whose non-polar parent has flat hexagonal layers. That phase is assumed, and needn't be the stable one, nor switch in practice", "condition": "on its own relaxed lattice", "wall": "180° wall on (11-20), the armchair inversion boundary", "defect": "B in place of Al, neutral", "site": "at (0.333, 0.667, 0) of the non-polar parent's cell", "method": "Plane-wave PAW DFT at 0 K, with no applied field and no zero-point energy, in our DFT code, whose builds are named with the runs below. The main method is r²SCAN+rVV10, on whose forces the structures were relaxed. The periodic cell has 240 sites and two walls, and is 23 Å long. Its vectors are held at the clean cell's, midway through a step. The defect repeats every 9.9 Å along the wall, one to 107 Å², and every energy is for that area. One wall was put at 6 places, 1.6 Å apart. At each, the defect began on its own site, wherever the switching had carried that, and its diffusion wasn't searched. Deep in a domain the defect lies 7.0 Å or more from either wall. Each time DFT relaxed it, the learned potential PET-MAD then relaxed 11 shaken copies, and DFT tried the lowest other forms that it found, and those from the wall's other places, if any. A wall's stated distance leaves out any slide or lean of under a fifth of a step. At its lowest place, the host's moves and any empty site count from a clean cell whose wall lies only about there, which can shift them by 0.1 Å or more. A climbing elastic band joins each place to the next. It began on the clean wall's path, and on another too where PET-MAD found a lower one from other orders of the moving rows. The wall was held flat, so that all the rows of atoms in one plane reverse together, and PET-MAD proposed the band's steps. A wall that moves row by row meets lower barriers. The values in r²SCAN, PBEsol, LDA and HSE06 are single points on the main method's structures, stretched to each one's own lattice, which tend to agree better than separate relaxations would. Our DFT code's energies are on a shifted 2×2×1 k-mesh, at a cutoff of 540 eV (510 in HSE06). Its search for lower electronic states was on for each of those points, which were closed shells, without spin.", "numerical_checks": "For 55 cases in AlN, GaN and ZnO, a cell of 1.5 or 2 times the area, with longer columns, changed 54 bindings by 0.012 eV on average (7% of their mean size, and 0.15 eV at most, though some under 0.04 eV rose by half or more), and one by 0.22 eV, or 46% (GaN's N vacancy with a charge of +3, which took another form in the wider cell). But the barrier through the defect, less the clean wall's, fell in 46 of the 47 that have one, on average by about 100% of its mean size, and in nine enough to change its sign. For three defects in PbTiO₃, at 2.25 times the area, those two changes were 27% and 87%. For six at HfO₂'s Pbca wall, at twice the area, they were 7% and 104%, and for a charged vacancy the second changed sign. At another of HfO₂'s (010) walls three bindings fell by 8 to 38%, most for a charged vacancy that had held the wall partway through a step. So barriers, and such bindings, hold only for the cell that is named. Other walls of fluorites, and the niobates, hadn't been compared so. In 16 cases VASP's bindings on the same structures differed by 4% on average. Three times as many shaken copies changed none of 15 defects in AlN, HfO₂ and PbTiO₃ by over 1 meV, but shakes can miss a lower form altogether. Only fluorites can have had such starts, and the method says if they did. ", "series": ["The 180° wall on (11-20), the armchair inversion boundary, in AlN, on its own relaxed lattice, with a defect at (0.333, 0.667, 0) of the non-polar parent's cell, in a supercell of 240 sites, changing the defect"], "lab_check": "No measured barrier or binding energy was found, nor any directly measured wall energy, so those are unchecked. The main method met five of six marks on walls' structure and gap, which were set beforehand. At GaN's (10-10) wall one domain's Ga layers lie 7.5 pm along c from the other's N layers, against a measured 8 ± 1 (7% less), and the wall expands by 4.7 pm, against 0 ± 4, which is the miss (1.7% of the planes' spacing; Labat et al., doi:10.1021/acsnano.5b03857). That plane is lower than (11-20), as is seen. The gap there is unchanged within 0.4%, where luminescence suggests a fall of 0.55% (arXiv:1607.04036). That met its mark only barely, so small changes of a gap shouldn't be trusted. In GaN with 31% Sc, the steps between facing columns are 2% larger for the metals, and 15% smaller for N, than those imaged in a film that its authors modelled at that share (arXiv:2312.08645).", "frame": "The wall lies in the xy plane, with the domain A above it and B below, and a step moves it upwards, so that B grows. From the non-polar parent, A's cations are shifted against its anions towards +x, and B's towards −x, and at a 90° wall both towards +z as well. A row is a line of atoms along x.", "meanings": "The binding energy is how far the lowest of the wall's places lies below the defect deep in the domain that it prefers. It's about zero or negative for a defect that repels the wall. The highest climb is the largest rise from any place to a later one as the wall passes, where steps beyond those calculated are taken to have the clean barrier.", "binding_energy_eV": {"r²SCAN+rVV10": 0.212, "r²SCAN": 0.219, "PBEsol": 0.194, "LDA": 0.191, "HSE06": 0.218}, "energy_deep_in_B_less_that_deep_in_A_eV": {"r²SCAN+rVV10": 0.0, "r²SCAN": 0.0, "PBEsol": 0.001, "LDA": 0.001, "HSE06": 0.0}, "clean_wall's_barrier_eV": {"r²SCAN+rVV10": 2.042, "r²SCAN": 2.048, "PBEsol": 1.873, "LDA": 1.946, "HSE06": 2.017}, "barrier_of_the_step_through_the_defect_upwards_and_downwards_eV": {"r²SCAN+rVV10": [2.007, 2.007], "r²SCAN": [2.004, 2.004], "PBEsol": [1.856, 1.856], "LDA": [1.932, 1.932], "HSE06": [1.983, 1.983]}, "highest_climb_to_pass_the_defect_upwards_and_downwards_eV": {"r²SCAN+rVV10": [2.254, 2.254], "r²SCAN": [2.267, 2.267], "PBEsol": [2.067, 2.067], "LDA": [2.137, 2.137], "HSE06": [2.235, 2.235]}, "agreement": "The methods agree on the sign of the defect's binding energy to the wall, and span 13% of the largest value. The methods agree on the sign of the barrier of the step through the defect, as the mean of its two directions, less the clean wall's, and span 68% of the largest value. The methods agree on the sign of the highest climb to pass the defect, in the harder direction, less the clean wall's barrier, and span 12% of the largest value.", "as_the_wall_passes": {"states": ["defect deep in A", "wall 3.9 Å below the defect", "top of band 1", "wall 2.3 Å below the defect", "top of band 2", "wall 0.8 Å below the defect", "top of band 3", "wall 0.8 Å above the defect", "top of band 4", "wall 2.3 Å above the defect", "top of band 5", "wall 3.9 Å above the defect", "defect deep in B"], "energies_eV": {"r²SCAN+rVV10": [0.0, 0.014, 1.963, -0.061, 1.859, -0.212, 1.795, -0.212, 1.841, -0.061, 1.963, 0.014, 0.0], "r²SCAN": [0.0, 0.014, 1.97, -0.06, 1.866, -0.219, 1.786, -0.219, 1.842, -0.06, 1.97, 0.014, 0.0], "PBEsol": [0.0, 0.013, 1.789, -0.065, 1.685, -0.193, 1.662, -0.194, 1.685, -0.065, 1.789, 0.013, 0.001], "LDA": [0.0, 0.013, 1.86, -0.066, 1.754, -0.191, 1.741, -0.191, 1.757, -0.067, 1.86, 0.013, 0.001], "HSE06": [0.0, 0.014, 1.935, -0.063, 1.827, -0.218, 1.765, -0.218, 1.814, -0.063, 1.935, 0.014, 0.0]}}, "in_r²SCAN+rVV10": {"clean_wall_energy_mJ_per_m2": 299, "single_domain": {"lattice_Å": {"a": 3.104, "c": 4.973}, "change_of_polarisation_as_the_wall_passes_by_Berry_phases_µC_per_cm2": 269.7}, "deep_in_A": {"B in place of Al": {"distances_to_the_nearest_counter_ions_Å": [1.66, 1.68, 1.68, 1.68, 3.15], "Bader_charge": 2.18}, "furthest_move_of_a_host_atom": "N, by 0.22 Å"}, "deep_in_B": {"B in place of Al": {"distances_to_the_nearest_counter_ions_Å": [1.66, 1.68, 1.68, 1.68, 3.15], "Bader_charge": 2.18}, "furthest_move_of_a_host_atom": "N, by 0.22 Å"}, "at_the_lowest_of_the_wall's_places": {"B in place of Al": {"distances_to_the_nearest_counter_ions_Å": [1.64, 1.64, 1.67, 1.7, 3.19], "Bader_charge": 2.2}, "furthest_move_of_a_host_atom": "N, by 0.24 Å"}}, "from_the_last_filled_level_to_the_first_empty_one_on_the_k-mesh_deep_in_A_deep_in_B_and_at_the_lowest_place_eV": {"r²SCAN+rVV10": [5.41, 5.41, 5.38], "HSE06": [6.17, 6.17, 6.15], "with_the_walls_and_no_defect": {"r²SCAN+rVV10": 5.43, "HSE06": 6.19}}, "structure_in_r²SCAN+rVV10": {"about": "The atoms within 3.9 Å of the defect at the lowest of the wall's places, in Å from it.", "atoms": ["B 0.000 0.000 0.000", "N -0.572 1.532 -0.026", "N 1.642 0.009 0.037", "N -0.585 -0.825 1.324", "N -0.229 -0.833 -1.460", "Al 1.670 -0.917 -1.596", "Al 2.343 1.739 -0.008", "Al 2.373 -0.916 1.509", "Al -0.065 2.600 1.489", "Al -0.064 -0.014 3.002", "Al -2.515 1.673 -0.010", "Al -2.506 -0.909 1.451", "Al -0.060 -2.672 1.461", "Al -0.708 2.620 -1.625", "Al -0.758 -2.645 -1.599", "N -3.185 -0.029 -0.023", "Al -0.774 -0.014 -3.098", "N 1.816 2.666 1.523", "N 1.826 -0.022 3.068", "N -0.663 1.762 3.060", "N 1.821 -2.709 1.513", "N -0.168 1.756 -3.180", "N -0.658 -3.634 -0.014", "Al -3.255 -0.948 -1.644", "N 2.280 -2.680 -1.623", "N 2.282 2.668 -1.644", "N 2.295 -0.027 -3.141"]}, "run_times": ["r²SCAN+rVV10 relaxation of the unit cell in our DFT code, with starts or steps proposed by the learned potential PET-MAD, and its Berry phases (4 atoms): 26 s on 8 vCPUs (AMD EPYC).", "r²SCAN+rVV10 relaxations and elastic bands of a clean wall in our DFT code, with starts or steps proposed by the learned potential PET-MAD (60 atoms): 322 s on 8 vCPUs (AMD EPYC).", "r²SCAN+rVV10 single points in our DFT code, with a search for lower electronic states (60 atoms): 61 s on 8 vCPUs (AMD EPYC).", "r²SCAN+rVV10 relaxations and elastic bands of the clean wall in the defect's cell, in our DFT code, with starts or steps proposed by the learned potential PET-MAD (240 atoms): 3,493 s on 16 vCPUs (AMD EPYC).", "r²SCAN+rVV10 relaxations of the defect with the wall at one place, in our DFT code, with starts or steps proposed by the learned potential PET-MAD, 8 runs (240 atoms): 165 to 214 s each on 16 vCPUs (AMD EPYC).", "r²SCAN+rVV10 relaxations in our DFT code, where the defect's forms at the wall's places differed, from each other's: 7 s on 16 vCPUs (AMD EPYC).", "r²SCAN+rVV10 elastic bands of one step of the wall, in our DFT code, with starts or steps proposed by the learned potential PET-MAD, 5 runs (240 atoms): 1,055 to 2,529 s each on 16 vCPUs (AMD EPYC).", "r²SCAN+rVV10 single points in our DFT code, with a search for lower electronic states, 2 runs (240 atoms): 378 to 722 s each on 16 vCPUs (AMD EPYC).", "r²SCAN relaxation of the unit cell in our DFT code, with starts or steps proposed by the learned potential PET-MAD, and its Berry phases (4 atoms): 22 s on 8 vCPUs (AMD EPYC).", "r²SCAN single points in our DFT code, with a search for lower electronic states, 2 runs (240 atoms): 541 to 807 s each on 16 vCPUs (AMD EPYC, Intel Xeon).", "PBEsol relaxation of the unit cell in our DFT code, with starts or steps proposed by the learned potential PET-MAD, and its Berry phases (4 atoms): 20 s on 8 vCPUs (AMD EPYC).", "PBEsol single points in our DFT code, with a search for lower electronic states, 2 runs (240 atoms): 165 to 366 s each on 16 vCPUs (AMD EPYC).", "LDA relaxation of the unit cell in our DFT code, with starts or steps proposed by the learned potential PET-MAD, and its Berry phases (4 atoms): 17 s on 8 vCPUs (AMD EPYC).", "LDA single points in our DFT code, with a search for lower electronic states, 2 runs (240 atoms): 189 to 368 s each on 16 vCPUs (AMD EPYC).", "HSE06 relaxation of the unit cell in our DFT code, with starts or steps proposed by the learned potential PET-MAD (4 atoms): 19 s on 8 vCPUs (AMD EPYC).", "HSE06 single points in our DFT code, with a search for lower electronic states, 2 runs (240 atoms): 85 to 149 s each on one H200."]}